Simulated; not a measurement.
{"formula": "Y4Co2InGe4", "space_group": "C2/m", "property": "magnetic ground state among collinear orders", "method": {"name": "r²SCAN", "program": "dft", "known_error": "On metals of V to Ni other than oxides and halides in our tests, it told rightly whether a magnet has a net moment or is an antiferromagnet in 82 of 96, made strong magnets' net moments 14% too large on average, and gave moments to 13 of 22 that have no magnetic order. Its competing phases and elements may have used any of our builds. Put on one zero, their energies agreed within 0.13 meV per atom in nine of ten, but about one magnetic run in fifty ended in another state."}, "notes": ["The moments are spins alone, and a site's is that within a sphere whose radius is about 0.4 of its atom's shortest bond.", "A label such as Y1 counts that element's sites, in the structure's order.", "Plain r²SCAN's moments in the antiferromagnetic metals that we tested were about right where the measured ones are large, but 1 to 2 μB too high where those are about 2 μB or less. Plain r²SCAN also gives moments, small or large, to many metals that have no magnetic order."], "caution": "Some of these results are doubtful; see the notes after them.", "values": {"magnetic_order": "antiferromagnetic", "kind_of_order_is_decided_in_this_method": true, "net_moment_μB_per_formula_unit": 0.0, "site_moments_μB": {"Y1": [0.06, -0.06], "Co": [1.27, -1.27]}, "list_of_orders": [{"order": "the ground state's order (spins opposed in none of the Co–Co pairs at 3.14 Å, none at 5.41 Å and all at 6.44 Å)", "energy_meV_per_magnetic_atom": -4.1}, {"order": "parallel spins", "energy_meV_per_magnetic_atom": 0}, {"order": "spins opposed in none of the Co–Co pairs at 3.14 Å, half at 5.41 Å and half at 6.44 Å", "energy_meV_per_magnetic_atom": 10.7}, {"order": "spins opposed in none of the Co–Co pairs at 3.14 Å, all at 5.41 Å and all at 6.44 Å", "energy_meV_per_magnetic_atom": 18.4}, {"order": "spins opposed in all of the Co–Co pairs at 3.14 Å, none at 5.41 Å and all at 6.44 Å", "energy_meV_per_magnetic_atom": 70}]}, "structure": {"cell": {"a": 15.409, "b": 4.237, "c": 7.06, "beta": 108.38}, "sites": [["Y", "4i", 0.3468, 0, 0.0575], ["Y", "4i", 0.4079, 0, 0.6087], ["Co", "4i", 0.2196, 0, 0.6302], ["In", "2a", 0, 0, 0], ["Ge", "4i", 0.0679, 0, 0.6588], ["Ge", "4i", 0.2062, 0, 0.2704]], "relaxed_in": "r²SCAN", "starting_structure": "a calculated one from the Open Quantum Materials Database"}, "ground_state": {"method": "r²SCAN", "program": "dft", "energy_above_hull_meV_per_atom": 0}, "notes_on_the_results": {"notes": ["By their coarse meshes of k-points, the list's energies can be several meV off.", "Spins are parallel out to 5.43 Å, and opposed in all of the Co–Co pairs at 6.43 Å and in none at 6.76 Å. The spins form alternating (012) layers, 1.3 Å apart.", "This is the lowest state found from 14 collinear starts. The list's distances and energies, per Co, are from rougher runs with fewer k-points, on the structure relaxed from parallel spins. With the two compared states relaxed and with the full k-points, this state lies 4.7 meV per Co below parallel spins. The list leaves out further states, from +19.4 up."]}}